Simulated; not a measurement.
{"material": "amorphous SiO₂/largely crystalline HfO₂ with an oxide layer of Bi", "family": "dipole layers between amorphous silica and largely crystalline hafnia", "design": {"dopant": "Bi", "codopant": null, "share": 50}, "added_cations_1e14_per_cm2": {"Bi": 7.26}, "method": "Learned potentials made this structure. NEP89 quenched the two films, and PET-MAD relaxed them, and then, with every mass set to 25 u, melted the middle of the stack at 5000 K, held it at 3200 K for 4.5 ps, cooled it to 1400 K in 9 ps and then to 100 K, and relaxed it. r²SCAN at 500 eV (PAW, Γ point, dipole correction) then relaxed it for up to 12 steps, towards 0.12 eV/Å. Atoms tagged 0 stayed where the potentials put them, and those tagged 2 moved as one body. The undoped stacks' and crystalline oxides' values were calculated beforehand in the DFT code, with the same PAW files. A threshold shift is the vacuum step of a blank, which is the same stack with a layer of HfO₂, less this stack's.", "check_against_measurements": "This method missed its check: for six elements, differences between mean shifts were 0.32 V off, where 0.25 was allowed and predicting no change gives 0.44. That supports a large change's direction, and not its size. The other quantities are unchecked. No measured shift was compared for Bi.", "limits": "There is no silicon channel, gate metal or fixed charge, and the layer was put at the interface by hand. The potentials have no explicit long-range electrostatics. PET-MAD's energies favour large dipoles more than r²SCAN's do, so it probably exaggerates differences between layers. The slab's free faces can set its gap. The melt's height is fixed by an assumed volume for each oxide, which the added thickness mostly repeats.", "note": "This is one small glass. Its step scatters from glass to glass by 0.6 to 1.2 V, depending on the layer, so only the mean of many is a prediction. A state's shares are as the DFT code divides it among the atoms, and another division would give other shares.", "zero_of_the_shifts": "The blank only adds HfO₂ to HfO₂, which should shift nothing, yet its vacuum step lies 0.26 ± 0.05 V from that of the stack with no layer, for an unknown cause. So the zero of these shifts is unsure by about that much, and those from the blank were mostly more negative than the measured ones.", "threshold_shift_of_all_cells_V": {"mean": -0.673, "standard_error": 0.064, "cells": 128, "mean_from_the_stack_with_no_layer": -0.408}, "r2SCAN": {"vacuum_step_hafnia_less_silica_eV": -1.249, "slab_gap_eV": 3.121, "highest_filled_state_shares": {"O": 0.94, "Si": 0.0, "Hf": 0.05, "Bi": 0.01}, "lowest_empty_state_shares": {"O": 0.45, "Si": 0.02, "Hf": 0.02, "Bi": 0.5}, "threshold_shift_V": 0.232, "largest_force_left_eV_per_angstrom": 0.187, "dopants": {"Bi": {"effective_coordination_number": 3.8, "oxygen_bond_angstrom": 2.212, "share_of_its_oxygens_on_Si": 0.48, "share_of_its_oxygens_on_Hf": 0.6}}, "Si_O_Si_bridges": 41, "oxygens_on_one_Si": 14, "O_O_bonds": 0}, "structure_from_the_learned_potentials": {"cell_angstrom": [10.5, 10.5, 30.0], "elements": "O Si O O O Si Si Si Si O O Si O O O O Si O O O O O O Si O Si O O O O O Si O O O O Si O O Si O O Si O Si Si O O O Si Si Si Si O Si Si O Si O O O Si Si O O O O O O O O O O Hf O O O Hf Hf Hf O O O Hf O O O O Hf Hf Hf Hf O Hf Hf O O O O O Hf Hf O O O Hf Hf Hf O O O O O O O Hf O O O O O O O Hf O O Hf Hf Hf O O Hf O O O O Hf O O O O O O Hf Bi O O Bi O Bi O O Bi O O O O Bi O Bi Bi Bi O O", "tags": "10011101111111000001100011010111011110101011100001010001110100000111000122221112212121111111212211222121222122221112111221121212211122112211221211111111111111111111", "positions_angstrom": [[6.213, 0.467, 11.309], [4.524, 10.298, 6.041], [1.972, 4.996, 6.587], [3.761, 10.476, 10.296], [4.47, 3.976, 11.084], [3.922, 6.616, 14.946], [3.104, 3.962, 7.157], [0.596, 8.43, 12.19], [7.65, 1.079, 10.845], [1.966, 0.022, 15.815], [9.458, 8.361, 12.439], [2.744, 4.039, 14.735], [3.586, 8.147, 15.217], [7.428, 2.372, 9.927], [4.598, 0.019, 7.679], [3.506, 0.895, 5.377], [0.924, 6.164, 7.052], [7.426, 4.479, 6.434], [9.435, 8.549, 8.751], [0.84, 8.38, 10.576], [8.588, 0.071, 10.014], [1.912, 10.171, 6.982], [0.801, 6.593, 8.621], [9.848, 1.529, 6.385], [7.368, 0.232, 14.261], [8.524, 7.117, 11.844], [3.828, 8.836, 5.816], [1.28, 9.653, 12.897], [4.62, 3.964, 6.49], [2.48, 5.618, 10.97], [4.836, 6.396, 10.271], [10.374, 7.508, 9.592], [3.237, 8.404, 8.335], [8.03, 2.719, 14.308], [7.087, 7.555, 11.219], [3.45, 0.667, 18.268], [4.749, 10.296, 11.624], [7.57, 10.186, 7.634], [8.797, 2.418, 16.885], [2.565, 8.672, 6.861], [9.432, 6.596, 10.578], [9.697, 3.078, 6.792], [8.275, 3.462, 15.752], [8.536, 1.412, 12.158], [5.59, 7.792, 10.656], [2.15, 1.126, 6.26], [9.974, 0.565, 7.698], [9.91, 5.659, 6.668], [6.497, 2.114, 7.021], [3.792, 5.1, 10.113], [7.138, 0.727, 6.45], [8.529, 1.251, 13.76], [8.919, 4.444, 7.14], [8.658, 4.427, 8.758], [4.135, 9.626, 8.964], [7.362, 3.979, 9.663], [5.506, 8.791, 9.39], [2.296, 5.856, 12.56], [6.092, 4.233, 8.636], [4.189, 0.479, 12.98], [2.488, 2.455, 7.156], [8.942, 10.105, 8.516], [6.124, 3.7, 7.093], [1.508, 7.546, 6.378], [8.492, 1.073, 5.606], [7.236, 4.703, 11.077], [9.963, 0.897, 14.418], [2.041, 2.896, 15.601], [3.309, 4.565, 8.622], [6.03, 0.002, 5.505], [0.724, 1.404, 5.528], [3.773, 6.304, 13.254], [3.514, 2.736, 22.805], [5.264, 3.852, 23.086], [0.017, 5.262, 22.604], [5.257, 5.223, 24.555], [8.386, 9.372, 17.094], [6.939, 0.355, 20.531], [6.8, 5.298, 20.479], [7.017, 1.269, 24.195], [7.015, 0.012, 22.614], [8.738, 4.352, 20.848], [1.763, 10.473, 24.567], [8.697, 2.864, 19.154], [7.012, 7.986, 22.796], [3.449, 8.814, 19.149], [1.633, 9.327, 20.922], [5.428, 6.266, 15.414], [3.315, 9.365, 16.833], [3.412, 0.048, 20.367], [8.62, 8.418, 19.008], [3.66, 5.092, 20.374], [3.502, 5.263, 22.604], [0.24, 5.228, 20.447], [8.768, 3.851, 23.089], [8.761, 5.226, 24.556], [10.138, 1.422, 18.74], [5.348, 3.994, 20.95], [8.77, 10.473, 24.566], [5.265, 10.474, 24.569], [5.262, 9.104, 23.096], [1.426, 8.069, 19.22], [3.511, 0.012, 22.612], [3.48, 3.578, 18.984], [0.017, 2.736, 22.806], [3.508, 6.514, 24.19], [1.765, 3.853, 23.092], [10.453, 0.332, 20.494], [0.016, 0.014, 22.608], [0.01, 7.988, 22.799], [5.268, 2.416, 24.615], [1.757, 7.666, 24.619], [7.235, 6.875, 19.166], [7.181, 4.288, 18.708], [1.828, 4.109, 21.034], [3.516, 1.267, 24.195], [0.018, 3.996, 18.922], [5.294, 8.224, 17.361], [7.886, 6.821, 16.467], [1.767, 2.416, 24.623], [5.262, 7.664, 24.617], [8.752, 9.374, 20.861], [1.86, 4.526, 13.392], [7.009, 6.516, 24.185], [10.074, 6.996, 19.572], [7.007, 5.262, 22.6], [6.354, 5.692, 17.221], [8.762, 9.104, 23.092], [0.016, 1.265, 24.196], [1.762, 1.313, 20.268], [1.758, 8.2, 17.323], [5.332, 7.956, 19.439], [7.018, 2.737, 22.802], [8.758, 7.666, 24.616], [5.061, 1.309, 20.282], [2.049, 6.32, 19.947], [1.76, 9.104, 23.093], [3.51, 7.987, 22.805], [5.054, 0.046, 16.011], [5.186, 6.59, 20.933], [1.761, 5.224, 24.566], [8.766, 2.417, 24.622], [8.755, 1.526, 20.814], [0.01, 6.518, 24.189], [5.693, 4.716, 12.625], [5.187, 9.389, 21.011], [6.814, 4.05, 16.134], [9.43, 6.532, 14.997], [2.927, 5.466, 15.562], [6.599, 8.814, 15.802], [6.829, 9.385, 19.185], [4.863, 5.854, 18.621], [5.437, 1.437, 14.474], [7.174, 1.537, 18.886], [1.189, 7.01, 12.818], [4.871, 8.676, 11.846], [8.272, 6.23, 13.202], [1.728, 2.556, 18.299], [4.186, 3.511, 14.138], [9.942, 0.363, 16.806], [1.664, 0.941, 13.967], [5.121, 2.17, 18.311], [10.422, 9.49, 18.877], [9.428, 4.577, 15.532]]}, "structure_after_r2SCAN": {"cell_angstrom": [10.5, 10.5, 30.0], "elements": "O Si O O O Si Si Si Si O O Si O O O O Si O O O O O O Si O Si O O O O O Si O O O O Si O O Si O O Si O Si Si O O O Si Si Si Si O Si Si O Si O O O Si Si O O O O O O O O O O Hf O O O Hf Hf Hf O O O Hf O O O O Hf Hf Hf Hf O Hf Hf O O O O O Hf Hf O O O Hf Hf Hf O O O O O O O Hf O O O O O O O Hf O O Hf Hf Hf O O Hf O O O O Hf O O O O O O Hf Bi O O Bi O Bi O O Bi O O O O Bi O Bi Bi Bi O O", "tags": "10011101111111000001100011010111011110101011100001010001110100000111000122221112212121111111212211222121222122221112111221121212211122112211221211111111111111111111", "positions_angstrom": [[6.146, 0.52, 11.211], [4.524, 10.298, 6.041], [1.972, 4.996, 6.587], [3.709, 10.468, 10.286], [4.445, 4.014, 11.055], [3.818, 6.608, 14.71], [3.104, 3.962, 7.157], [0.524, 8.396, 12.169], [7.58, 1.078, 10.706], [1.648, 0.1, 15.507], [9.385, 8.396, 12.402], [2.837, 3.985, 14.489], [3.416, 8.101, 15.08], [7.412, 2.303, 9.705], [4.598, 0.019, 7.679], [3.506, 0.895, 5.377], [0.924, 6.164, 7.052], [7.426, 4.479, 6.434], [9.435, 8.549, 8.751], [0.819, 8.366, 10.57], [8.553, 0.009, 10.013], [1.912, 10.171, 6.982], [0.801, 6.593, 8.621], [9.848, 1.529, 6.385], [7.147, 0.398, 14.088], [8.494, 7.114, 11.835], [3.828, 8.836, 5.816], [1.241, 9.587, 12.898], [4.62, 3.964, 6.49], [2.361, 5.597, 10.847], [4.761, 6.438, 10.303], [10.356, 7.499, 9.581], [3.237, 8.404, 8.335], [7.764, 2.882, 14.004], [7.027, 7.489, 11.24], [3.045, 0.662, 17.928], [4.712, 10.354, 11.607], [7.57, 10.186, 7.634], [8.374, 2.344, 16.562], [2.565, 8.672, 6.861], [9.396, 6.601, 10.566], [9.697, 3.078, 6.792], [8.044, 3.525, 15.494], [8.455, 1.515, 11.976], [5.545, 7.812, 10.684], [2.15, 1.126, 6.26], [9.974, 0.565, 7.698], [9.91, 5.659, 6.668], [6.497, 2.114, 7.021], [3.749, 5.109, 10.101], [7.138, 0.727, 6.45], [8.313, 1.406, 13.554], [8.919, 4.444, 7.14], [8.658, 4.427, 8.758], [4.135, 9.626, 8.964], [7.367, 3.925, 9.623], [5.498, 8.801, 9.41], [2.157, 5.818, 12.426], [6.092, 4.233, 8.636], [4.143, 0.588, 12.94], [2.488, 2.455, 7.156], [8.942, 10.105, 8.516], [6.124, 3.7, 7.093], [1.508, 7.546, 6.378], [8.492, 1.073, 5.606], [7.283, 4.556, 11.076], [9.754, 1.08, 14.204], [2.266, 2.74, 15.31], [3.309, 4.565, 8.622], [6.03, 0.002, 5.505], [0.724, 1.404, 5.528], [3.594, 6.356, 13.068], [3.072, 2.626, 22.437], [4.822, 3.743, 22.718], [-0.425, 5.153, 22.236], [4.815, 5.114, 24.187], [7.952, 9.402, 16.719], [6.557, 0.222, 20.167], [6.344, 5.165, 20.157], [6.575, 1.16, 23.828], [6.572, -0.097, 22.246], [8.314, 4.236, 20.51], [1.321, 10.364, 24.2], [8.286, 2.772, 18.844], [6.569, 7.877, 22.429], [3.109, 8.749, 18.675], [1.246, 9.192, 20.523], [5.384, 6.336, 15.003], [2.856, 9.43, 16.505], [3.009, -0.052, 19.999], [8.202, 8.256, 18.503], [3.213, 5.012, 20.045], [3.06, 5.154, 22.236], [-0.194, 5.142, 20.072], [8.325, 3.742, 22.721], [8.318, 5.116, 24.188], [9.684, 1.3, 18.413], [4.882, 3.855, 20.588], [8.327, 10.364, 24.198], [4.822, 10.364, 24.201], [4.819, 8.994, 22.728], [1.015, 7.971, 18.823], [3.069, -0.098, 22.244], [3.002, 3.498, 18.658], [-0.426, 2.627, 22.439], [3.065, 6.405, 23.822], [1.322, 3.744, 22.725], [9.992, 0.182, 20.136], [-0.426, -0.096, 22.24], [-0.432, 7.878, 22.432], [4.826, 2.307, 24.247], [1.314, 7.557, 24.251], [6.883, 6.77, 19.034], [6.799, 4.19, 18.383], [1.383, 4.031, 20.673], [3.073, 1.157, 23.828], [-0.411, 3.884, 18.579], [5.316, 7.766, 17.084], [7.876, 6.81, 16.552], [1.325, 2.306, 24.255], [4.82, 7.554, 24.25], [8.34, 9.258, 20.481], [1.834, 4.439, 13.235], [6.567, 6.407, 23.817], [9.71, 6.894, 19.144], [6.565, 5.153, 22.232], [6.118, 5.749, 17.0], [8.32, 8.995, 22.724], [-0.426, 1.155, 23.828], [1.33, 1.187, 19.882], [1.306, 8.206, 16.912], [4.955, 7.832, 19.139], [6.576, 2.628, 22.434], [8.315, 7.556, 24.248], [4.645, 1.203, 19.958], [1.646, 6.218, 19.516], [1.318, 8.995, 22.725], [3.068, 7.877, 22.438], [4.8, -0.195, 15.889], [4.729, 6.497, 20.641], [1.319, 5.115, 24.198], [8.323, 2.307, 24.254], [8.34, 1.414, 20.492], [-0.432, 6.408, 23.821], [5.718, 4.827, 12.55], [4.753, 9.284, 20.644], [6.633, 4.217, 15.794], [9.388, 6.504, 15.016], [2.963, 5.378, 15.382], [6.246, 8.711, 15.442], [6.438, 9.269, 18.824], [4.57, 5.677, 18.382], [5.254, 1.466, 14.562], [6.748, 1.46, 18.565], [1.012, 6.92, 12.764], [4.882, 8.742, 11.878], [8.261, 6.234, 13.195], [1.326, 2.42, 17.978], [4.295, 3.572, 13.855], [9.537, 0.304, 16.491], [1.418, 1.046, 13.675], [4.725, 2.212, 18.078], [9.985, 9.373, 18.493], [9.331, 4.507, 15.403]]}, "run_times": ["melt and quench of 2 cells with the learned potential PET-MAD, 64 runs (164 atoms): 2,056 to 6,137 s each on 4 vCPUs (AMD EPYC, Intel Xeon).", "r²SCAN relaxation, 128 runs (164 atoms): 102 to 1,683 s each on 16 vCPUs (AMD EPYC, Intel Xeon).", "HSE06 single point, 4 runs (164 atoms): 392 to 1,036 s each on 16 vCPUs (AMD EPYC, Intel Xeon)."]}